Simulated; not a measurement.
{"formula": "Ca4S3Cl2", "space_group": "C2/m", "property": "effective masses", "method": {"name": "r²SCAN+rVV10 without spin–orbit coupling or phonons, as the bare bands' conductivity masses, averaged over each edge's carriers at 300 K", "program": "The DFT code and BoltzTraP2 26.3.1", "known_error": "In our tests against HSE06 with spin–orbit coupling, r²SCAN's mean masses were 8% off for the electrons of 12 semiconductors and 13% off for the holes of nine, which were mostly too light."}, "notes": ["A carrier's mass is the harmonic mean over directions.", "The distance to the next band is the least at one k-point, among the states within 0.1 eV of the edge.", "Coordinates of k are in the reciprocal axes of the conventional cell.", "The remaining notes are on the crystal's structure and ground state.", "The gap in r²SCAN+rVV10 is typically 20 to 30% too narrow, by our tests."], "values": {"electron_mass_mₑ": 0.62, "electron_masses_by_direction_mₑ": {"along b": 0.35, "at 9° from a": 0.58, "at 9° from the normal to the ab plane": 3.9}, "electron_density_of_states_mass_mₑ": 0.87, "effective_density_of_conduction_states_at_300_K_per_cm3": 2e+19, "conduction_bottom_at": "zone-boundary point k = (1, 0, 0)", "distance_to_the_next_conduction_band_eV": 0.93, "hole_mass_mₑ": 1.6, "hole_masses_by_direction_mₑ": {"along b": 0.94, "along a": 1.3, "normal to the ab plane": 33}, "hole_density_of_states_mass_mₑ": 2.5, "effective_density_of_valence_states_at_300_K_per_cm3": 1e+20, "valence_top_at": "Γ", "distance_to_the_next_valence_band_eV": 0.0}, "structure": {"cell": {"a": 13.393, "b": 3.996, "c": 10.035, "beta": 121.57}, "sites": [["Ca", "4i", 0.2164, 0, 0.2911], ["Ca", "4i", 0.4005, 0, 0.1012], ["S", "2a", 0, 0, 0], ["S", "4i", 0.1954, 0, 0.8038], ["Cl", "4i", 0.3816, 0, 0.6134]], "relaxed_in": "r²SCAN+rVV10", "starting_structure": "a calculated one from the Alexandria database"}, "ground_state": {"method": "r²SCAN+rVV10", "program": "dft", "energy_above_hull_meV_per_atom": 54, "magnetic_order": "none"}, "run_times": {"this_property": ["r²SCAN+rVV10 single point with band energies, 5 runs (9 atoms, 48 k-points): from 8 s (bands at 257 k-points) to 13 s (bands at 69 k-points) on 16 vCPUs (Intel Xeon), summing to 54 s.", "r²SCAN+rVV10 single point with band energies (9 atoms, 48 k-points, bands at 46 k-points): 14 s on 4 vCPUs (Intel Xeon).", "BoltzTraP2, band interpolation and Boltzmann transport (9 atoms, 4 bands, 616 irreducible k-points): 25 s on 4 vCPUs (AMD EPYC).", "Together these used 17 vCPU-minutes."]}}